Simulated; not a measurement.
{"formula": "Ta2PtS5", "space_group": "Cmcm", "property": "band gap", "method": {"name": "HSE06, without phonons or spin–orbit coupling, but for the values that name the coupling", "program": "dft", "known_error": "In our tests on nine compounds of Pd, Pt or Ir without moments, none an oxide, fluoride or chloride, HSE06 missed the measured gap by 0.3 eV on average, either way."}, "notes": ["The change that spin–orbit coupling makes to the gap is from HSE06 made self-consistent with it."], "caution": "Some of these results are doubtful; see the notes after them.", "structure": {"cell": {"a": 3.474, "b": 12.43, "c": 15.26}, "sites": [["Pt", "4c", 0, 0.182, 0.25], ["Ta", "8f", 0, 0.2865, 0.6081], ["S", "4c", 0, 0.8171, 0.25], ["S", "8f", 0, 0.0744, 0.1218], ["S", "8f", 0, 0.3414, 0.0528]], "relaxed_in": "r²SCAN+rVV10", "starting_structure": "a guess, made by putting other elements into another crystal's structure, and relaxing or resizing it with learned potentials"}, "values": {"band_gap_eV": 0.4, "gap_type": "direct", "valence_top_at": "Γ", "conduction_bottom_at": "Γ", "least_direct_gap_eV": 0.4, "band_gap_with_spin_orbit_eV": 0.41, "least_direct_gap_with_spin_orbit_eV": 0.41}, "ground_state": {"method": "r²SCAN+rVV10", "program": "dft", "energy_above_hull_meV_per_atom": 104, "band_gap_eV": 0.0, "band_gap_with_spin_orbit_eV": 0.0, "magnetic_order": "none"}, "notes_on_the_results": {"notes": ["In so narrow a gap the coupling may have inverted the bands, which this calculation doesn't check.", "The remaining notes are on the crystal's structure and ground state.", "The ground state's bands, in r²SCAN+rVV10, touch or overlap only slightly, and that functional can close a real gap."]}, "run_times": {"this_property": ["HSE06 single point with band energies, 6 runs (16 atoms): from 11 s (12 k-points, bands at 7 k-points) to 38 s (54 k-points, bands at 7 k-points) on 16 vCPUs (AMD EPYC), summing to 2.5 min.", "HSE06 single point, 3 runs (16 atoms): from 11 s (12 k-points) to 30 s (54 k-points) on 16 vCPUs (AMD EPYC), summing to 61 s.", "HSE06+SOC single point with band energies, 2 runs (16 atoms, 40 k-points): 6.0 min (bands at 2 k-points) and 6.9 min (bands at 4 k-points) on 32 vCPUs (Intel Xeon).", "Together these used 7.8 vCPU-hours."]}}